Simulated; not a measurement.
{"material": "Au(111) on Pd₂Si(0001) (Fe₂P structure)", "family": "metal films on silicides and a germanide", "design": {"metal": "Au(111)", "substrate": "Pd2Si(0001)"}, "interface": "Au(111) on Pd₂Si(0001) (Fe₂P structure)", "metal_structure": "fcc", "model": "A clean film on a clean face, at 0 K. It is strained to a common cell with at least six of its atoms to a layer, and never to a smaller one or a multiple of that, even where the two lattices match, so it usually meets the face at many different sites. The work of adhesion is the work to part them, or twice the metal's surface energy if that is less. The contact angle follows from it by the Young–Dupré equation.", "method": "r²SCAN+rVV10 with PAW at 450 eV, in the DFT code. The learned potential PET-MAD searched for the face's reconstruction and the film's placing, and DFT relaxed the lowest that it found, with the ceramic's lower half held and the film's outer layers rigid. There is no dipole correction. The metal's surface energy is for the film's own strain, by r²SCAN+rVV10, with its own PAW datasets and a smooth cutoff centred on 420 eV. The crystal was strained in the plane as the film is, and its planes' spacing was relaxed. A slab of eight such planes, with one cell in the plane and so no room to reconstruct, was relaxed, and counted from that crystal. With no strain that method gives 1.21 J/m², against 1.22 at 450 eV in the DFT code. Each material's crystal, the ceramic's surface energy and an insulator's band edges were calculated once beforehand, and aren't among this design's timed runs. The crystals and edges are from the DFT code, and a surface energy whose method isn't given above is from the DFT code.", "check_against_measurements": {"summary": "No measurement of wetting was found for these crystals, so the values are unchecked. On insulating oxides and halides, the same method's changes were 0.73 J/m² off, against 0.84 for predicting none.", "properties": {}}, "caution": "Some of these results are doubtful; see the notes after them.", "work_of_adhesion_J_per_m2": 2.1, "work_to_part_J_per_m2": 2.4, "work_to_part_before_sides_relax_J_per_m2": 2.58, "work_to_part_by_PET_MAD_J_per_m2": 1.69, "given_back_as_sides_relax_J_per_m2": {"film": 0.09, "ceramic": 0.08}, "contact_angle_degrees": 0, "metal_surface_energy_J_per_m2": 1.05, "ceramic_surface_energy_mean_of_both_faces_J_per_m2": 1.91, "first_layer_above_highest_ceramic_atom_angstrom": 2.02, "first_layer_to_nearest_ceramic_atom": {"Au–Pd": {"least_angstrom": 2.69, "mean_angstrom": 2.81, "film_atoms": 16, "film_atoms_near_the_least": 15, "near_means_within_angstrom": 0.35}, "Au–Si": {"least_angstrom": 2.38, "mean_angstrom": 3.25, "film_atoms": 16, "film_atoms_near_the_least": 6, "near_means_within_angstrom": 0.35}}, "in_the_top_angstrom_of_a_cell_of_the_bare_face": "1 Si and 3 Pd", "area_angstrom2": 108.4, "film_principal_strains": [-0.0352, -0.0352], "angle_as_laid_between_film_shortest_in_plane_bond_and_face_shortest_repeat_degrees": 30.0, "k_mesh": [3, 3, 1], "crystals": ["Pd₂Si is indexed in P-62m, with a = 6.460 Å, c = 3.479 Å, as DFT relaxed it. It started from the Crystallography Open Database's entry 9017376, which PET-MAD relaxed first."], "structure_relaxed_by_PET_MAD": {"cell_angstrom": [[0.0, -11.189, 0.0], [9.69, -5.595, 0.0], [0.0, 0.0, 29.602]], "elements": ["Pd", "Pd", "Pd", "Pd", "Pd", "Pd", "Pd", "Pd", "Pd", "Si", "Si", "Si", "Si", "Si", "Si", "Pd", "Pd", "Pd", "Pd", "Pd", "Pd", "Pd", "Pd", "Pd", "Si", "Si", "Si", "Pd", "Pd", "Pd", "Pd", "Pd", "Pd", "Pd", "Pd", "Pd", "Si", "Si", "Si", "Si", "Si", "Si", "Pd", "Pd", "Pd", "Pd", "Pd", "Pd", "Pd", "Pd", "Pd", "Si", "Si", "Si", "Pd", "Pd", "Pd", "Pd", "Pd", "Pd", "Pd", "Pd", "Pd", "Si", "Si", "Si", "Si", "Si", "Si", "Pd", "Pd", "Pd", "Pd", "Pd", "Pd", "Pd", "Pd", "Pd", "Si", "Si", "Si", "Au", "Au", "Au", "Au", "Au", "Au", "Au", "Au", "Au", "Au", "Au", "Au", "Au", "Au", "Au", "Au", "Au", "Au", "Au", "Au", "Au", "Au", "Au", "Au", "Au", "Au", "Au", "Au", "Au", "Au", "Au", "Au", "Au", "Au", "Au", "Au", "Au", "Au", "Au", "Au", "Au", "Au", "Au", "Au", "Au", "Au", "Au", "Au", "Au", "Au", "Au", "Au", "Au", "Au", "Au", "Au", "Au", "Au", "Au", "Au", "Au", "Au", "Au", "Au"], "positions_angstrom": [[4.684, -11.189, 5.5], [1.454, -5.594, 5.5], [7.914, -5.594, 5.5], [0.887, -9.653, 5.502], [7.347, -9.653, 5.502], [4.117, -4.058, 5.502], [4.117, -7.134, 5.5], [0.887, -1.539, 5.5], [7.347, -12.729, 5.5], [9.69, -13.056, 5.772], [6.46, -7.461, 5.772], [3.23, -1.866, 5.772], [3.228, -9.325, 5.774], [9.688, -9.325, 5.774], [6.458, -3.73, 5.774], [2.514, -11.192, 7.216], [8.974, -11.192, 7.216], [5.744, -5.597, 7.216], [1.972, -7.772, 7.216], [8.432, -7.772, 7.216], [5.202, -13.367, 7.216], [5.201, -9.013, 7.217], [1.971, -3.418, 7.217], [8.431, -14.608, 7.217], [6.459, -11.19, 7.144], [3.229, -5.596, 7.144], [9.689, -5.596, 7.144], [4.75, -11.19, 8.963], [1.52, -5.595, 8.963], [7.981, -5.595, 8.963], [0.855, -9.709, 8.963], [7.315, -9.709, 8.963], [4.085, -4.114, 8.963], [4.085, -7.076, 8.963], [0.855, -1.481, 8.963], [7.315, -12.67, 8.963], [0.0, -7.46, 8.963], [6.46, -7.46, 8.963], [3.23, -1.865, 8.963], [3.23, -9.325, 8.963], [0.0, -3.73, 8.963], [6.46, -3.73, 8.963], [2.554, -11.192, 10.703], [9.047, -11.188, 10.73], [5.75, -5.593, 10.729], [1.957, -7.774, 10.728], [8.418, -7.815, 10.692], [5.164, -13.43, 10.731], [5.158, -8.952, 10.735], [1.957, -3.412, 10.728], [8.411, -14.57, 10.689], [6.459, -11.19, 10.693], [3.218, -5.591, 10.742], [0.008, -0.005, 10.692], [4.748, -11.194, 12.414], [1.534, -5.593, 12.561], [7.985, -5.597, 12.397], [0.848, -9.699, 12.414], [7.312, -9.708, 12.408], [4.058, -4.143, 12.549], [4.053, -7.034, 12.546], [0.852, -1.494, 12.424], [7.313, -12.672, 12.404], [0.004, -7.454, 12.629], [6.441, -7.444, 12.585], [3.227, -1.882, 12.631], [3.223, -9.304, 12.603], [9.691, -9.332, 12.64], [6.446, -3.744, 12.583], [2.477, -11.18, 14.126], [8.915, -11.198, 14.163], [5.848, -5.59, 14.18], [1.925, -7.844, 14.212], [8.422, -7.741, 14.143], [5.239, -13.364, 14.14], [5.212, -9.013, 14.122], [1.929, -3.351, 14.224], [8.427, -14.638, 14.14], [6.446, -11.189, 14.224], [3.218, -5.591, 14.436], [9.687, -5.596, 14.172], [11.993, -20.946, 16.793], [9.598, -19.556, 16.602], [7.109, -18.144, 16.538], [14.376, -22.337, 16.641], [12.003, -18.163, 16.568], [9.557, -16.736, 16.575], [7.102, -15.348, 16.534], [14.417, -19.503, 16.771], [12.013, -15.326, 16.55], [9.605, -13.921, 16.579], [7.196, -12.594, 16.203], [14.366, -16.755, 16.033], [12.001, -23.724, 16.75], [9.556, -22.333, 16.811], [7.209, -20.894, 16.128], [14.434, -25.184, 16.754], [12.79, -22.334, 19.242], [10.345, -20.917, 19.249], [7.925, -19.541, 19.087], [15.22, -23.731, 19.19], [12.783, -19.51, 19.236], [10.354, -18.123, 19.168], [7.942, -16.733, 19.151], [15.22, -20.932, 19.196], [12.793, -16.734, 19.084], [10.353, -15.344, 19.16], [7.926, -13.926, 19.073], [15.214, -18.114, 19.152], [12.783, -25.149, 19.219], [10.349, -23.744, 19.237], [7.911, -22.33, 19.16], [15.214, -26.546, 19.15], [13.567, -23.718, 21.735], [11.144, -22.319, 21.735], [8.722, -20.921, 21.735], [6.299, -19.522, 21.735], [13.567, -20.921, 21.735], [11.144, -19.522, 21.735], [8.722, -18.123, 21.735], [6.299, -16.724, 21.735], [13.567, -18.123, 21.735], [11.144, -16.724, 21.735], [8.722, -15.326, 21.735], [6.299, -13.927, 21.735], [13.567, -15.326, 21.735], [11.144, -13.927, 21.735], [8.722, -12.528, 21.735], [6.299, -11.13, 21.735], [11.952, -20.921, 24.102], [9.529, -19.522, 24.102], [7.107, -18.123, 24.102], [14.374, -22.319, 24.102], [11.952, -18.123, 24.102], [9.529, -16.724, 24.102], [7.107, -15.326, 24.102], [14.374, -19.522, 24.102], [11.952, -15.326, 24.102], [9.529, -13.927, 24.102], [7.107, -12.528, 24.102], [14.374, -16.724, 24.102], [11.952, -23.718, 24.102], [9.529, -22.319, 24.102], [7.107, -20.921, 24.102], [14.374, -25.117, 24.102]]}, "structure_relaxed_by_DFT": {"cell_angstrom": [[0.0, -11.189, 0.0], [9.69, -5.595, 0.0], [0.0, 0.0, 29.602]], "elements": ["Pd", "Pd", "Pd", "Pd", "Pd", "Pd", "Pd", "Pd", "Pd", "Si", "Si", "Si", "Si", "Si", "Si", "Pd", "Pd", "Pd", "Pd", "Pd", "Pd", "Pd", "Pd", "Pd", "Si", "Si", "Si", "Pd", "Pd", "Pd", "Pd", "Pd", "Pd", "Pd", "Pd", "Pd", "Si", "Si", "Si", "Si", "Si", "Si", "Pd", "Pd", "Pd", "Pd", "Pd", "Pd", "Pd", "Pd", "Pd", "Si", "Si", "Si", "Pd", "Pd", "Pd", "Pd", "Pd", "Pd", "Pd", "Pd", "Pd", "Si", "Si", "Si", "Si", "Si", "Si", "Pd", "Pd", "Pd", "Pd", "Pd", "Pd", "Pd", "Pd", "Pd", "Si", "Si", "Si", "Au", "Au", "Au", "Au", "Au", "Au", "Au", "Au", "Au", "Au", "Au", "Au", "Au", "Au", "Au", "Au", "Au", "Au", "Au", "Au", "Au", "Au", "Au", "Au", "Au", "Au", "Au", "Au", "Au", "Au", "Au", "Au", "Au", "Au", "Au", "Au", "Au", "Au", "Au", "Au", "Au", "Au", "Au", "Au", "Au", "Au", "Au", "Au", "Au", "Au", "Au", "Au", "Au", "Au", "Au", "Au", "Au", "Au", "Au", "Au", "Au", "Au", "Au", "Au"], "positions_angstrom": [[4.684, -11.189, 5.5], [1.454, -5.594, 5.5], [7.914, -5.594, 5.5], [0.887, -9.653, 5.502], [7.347, -9.653, 5.502], [4.117, -4.058, 5.502], [4.117, -7.134, 5.5], [0.887, -1.539, 5.5], [7.347, -12.729, 5.5], [9.69, -13.056, 5.772], [6.46, -7.461, 5.772], [3.23, -1.866, 5.772], [3.228, -9.325, 5.774], [9.688, -9.325, 5.774], [6.458, -3.73, 5.774], [2.514, -11.192, 7.216], [8.974, -11.192, 7.216], [5.744, -5.597, 7.216], [1.972, -7.772, 7.216], [8.432, -7.772, 7.216], [5.202, -13.367, 7.216], [5.201, -9.013, 7.217], [1.971, -3.418, 7.217], [8.431, -14.608, 7.217], [6.459, -11.19, 7.144], [3.229, -5.596, 7.144], [9.689, -5.596, 7.144], [4.75, -11.19, 8.963], [1.52, -5.595, 8.963], [7.981, -5.595, 8.963], [0.855, -9.709, 8.963], [7.315, -9.709, 8.963], [4.085, -4.114, 8.963], [4.085, -7.076, 8.963], [0.855, -1.481, 8.963], [7.315, -12.67, 8.963], [0.0, -7.46, 8.963], [6.46, -7.46, 8.963], [3.23, -1.865, 8.963], [3.23, -9.325, 8.963], [0.0, -3.73, 8.963], [6.46, -3.73, 8.963], [2.562, -11.189, 10.668], [9.043, -11.189, 10.708], [5.744, -5.592, 10.704], [1.966, -7.777, 10.702], [8.414, -7.811, 10.662], [5.16, -13.424, 10.714], [5.158, -8.957, 10.716], [1.969, -3.41, 10.702], [8.413, -14.568, 10.66], [6.451, -11.19, 10.68], [3.224, -5.592, 10.721], [0.006, -0.001, 10.658], [4.739, -11.193, 12.396], [1.555, -5.594, 12.52], [7.978, -5.594, 12.345], [0.853, -9.704, 12.356], [7.314, -9.706, 12.372], [4.053, -4.152, 12.525], [4.051, -7.03, 12.518], [0.857, -1.487, 12.359], [7.316, -12.675, 12.37], [0.013, -7.449, 12.51], [6.436, -7.443, 12.487], [3.229, -1.89, 12.538], [3.227, -9.3, 12.519], [9.702, -9.335, 12.512], [6.438, -3.744, 12.491], [2.468, -11.185, 14.081], [8.946, -11.196, 14.076], [5.863, -5.596, 14.123], [1.903, -7.872, 14.137], [8.434, -7.747, 14.074], [5.238, -13.375, 14.077], [5.218, -9.0, 14.062], [1.902, -3.323, 14.146], [8.437, -14.631, 14.074], [6.458, -11.189, 14.174], [3.209, -5.592, 14.428], [9.679, -5.597, 14.088], [12.042, -20.953, 16.665], [9.647, -19.557, 16.482], [7.146, -18.133, 16.423], [14.424, -22.337, 16.586], [12.037, -18.172, 16.476], [9.599, -16.733, 16.462], [7.136, -15.355, 16.417], [14.459, -19.504, 16.678], [12.048, -15.312, 16.449], [9.653, -13.915, 16.453], [7.236, -12.606, 16.099], [14.382, -16.756, 15.954], [12.047, -23.711, 16.624], [9.593, -22.331, 16.687], [7.249, -20.879, 16.035], [14.475, -25.18, 16.659], [12.799, -22.331, 19.101], [10.355, -20.914, 19.09], [7.937, -19.542, 18.894], [15.236, -23.73, 19.055], [12.794, -19.507, 19.081], [10.363, -18.119, 19.018], [7.959, -16.731, 19.0], [15.238, -20.929, 19.066], [12.808, -16.73, 18.914], [10.363, -15.344, 19.009], [7.938, -13.922, 18.877], [15.23, -18.109, 19.003], [12.792, -25.146, 19.06], [10.358, -23.744, 19.081], [7.925, -22.328, 18.983], [15.229, -26.545, 19.004], [13.57, -23.72, 21.526], [11.148, -22.322, 21.526], [8.725, -20.923, 21.526], [6.303, -19.524, 21.526], [13.57, -20.923, 21.526], [11.148, -19.524, 21.526], [8.725, -18.126, 21.526], [6.303, -16.727, 21.526], [13.57, -18.126, 21.526], [11.148, -16.727, 21.526], [8.725, -15.328, 21.526], [6.303, -13.93, 21.526], [13.57, -15.328, 21.526], [11.148, -13.93, 21.526], [8.725, -12.531, 21.526], [6.303, -11.132, 21.526], [11.955, -20.923, 23.893], [9.533, -19.524, 23.893], [7.11, -18.126, 23.893], [14.378, -22.322, 23.893], [11.955, -18.126, 23.893], [9.533, -16.727, 23.893], [7.11, -15.328, 23.893], [14.378, -19.524, 23.893], [11.955, -15.328, 23.893], [9.533, -13.93, 23.893], [7.11, -12.531, 23.893], [14.378, -16.727, 23.893], [11.955, -23.721, 23.893], [9.533, -22.322, 23.893], [7.11, -20.923, 23.893], [14.378, -25.119, 23.893]]}, "work_of_adhesion_is_capped": "The calculated work to part is larger than the metal's own work of cohesion, so the work of adhesion is the latter. The work to part is the interface's, and a margin of under about 0.1 J/m² doesn't settle which would break first.", "notes_on_the_results": {"warnings": ["The ceramic's top, from which the height is taken, is at its highest Si, and 0.26 Å above the bare face's. Of the atoms in its outer 1 Å, 1 of 3 Si has risen by 0.26 Å. The rest have kept their heights within 0.1 Å.", "To fit the cell, the film's area is reduced by over 5%. The metal's surface energy is that strained film's. The comparison with measurements used unstrained ones, so it doesn't test this one.", "The work to part, the contact angle and any cap on the work of adhesion are the strained film's too. A thick film or a drop would shed the strain, and its values would need a less strained cell."]}, "run_times": ["search of a film's placings with PET-MAD (145 atoms): 87 s on 16 vCPUs (AMD EPYC).", "r²SCAN+rVV10 relaxation of a slab, 5 runs (64 to 145 atoms): 120 to 1,591 s each on 16 vCPUs (AMD EPYC, Intel Xeon).", "r²SCAN+rVV10 relaxation of a metal's crystal and slab, 2 runs (8 atoms): 27 to 39 s each on 16 vCPUs (Intel Xeon)."]}